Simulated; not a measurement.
{"formula": "Ca(VO)2(PO4)2", "space_group": "Fdd2", "property": "piezoelectric response", "method": {"name": "r²SCAN+U (U = 1 eV on V), from the Berry phases and stresses of strained cells, the Born charges and the vibrations at Γ, at 0 K, with those charges from Berry phases, and with the electronic permittivity in HSE06, in its magnetic order", "program": "dft", "known_error": "In our tests of r²SCAN on three crystals like wurtzite, d₃₃ was 2 to 20% from the measured one, and a soft crystal's coefficients, or those whose electrons' and atoms' parts largely cancel, can be much further off; none of those tests was on a magnet."}, "notes": ["Perturbation theory here doesn't take r²SCAN with spin, so the electronic permittivity, on which k² and g rest in part, is HSE06's. In our tests HSE06's electronic permittivity was 5% below the measured one in MnO, and 7 to 25% below PBEsol+U's in four oxides.", "The coefficients are the independent ones of one domain, in Voigt's notation, with x along a and y in the plane of a and b. e is for a held strain, and d for a free crystal.", "The remaining notes are on the crystal's structure and ground state.", "r²SCAN+U can choose the wrong magnetic order, or give one to a crystal that really has none.", "A U can give moments to a compound with one d electron that really has none, as it does the metal SrVO₃, and VO₂, whose ions really pair."], "caution": "The crystal's structure or ground state is in some doubt; see the notes after the results.", "values": {"largest_longitudinal_e_C_per_m2": 0.75, "largest_longitudinal_d_pC_per_N": 4.1, "largest_shear_d_pC_per_N": 6.7, "size_of_hydrostatic_d_pC_per_N": 3.2, "largest_longitudinal_g_mV_m_per_N": 39.0, "largest_thickness_coupling_k2_percent": 2.2, "largest_shear_thickness_coupling_k2_percent": 3.0, "largest_clamped_film_e31f_C_per_m2": 0.59, "largest_harvesting_figure_GPa": 3.4, "e_C_per_m2": {"e15": -0.56, "e24": -0.07, "e31": -0.69, "e32": 0.02, "e33": -0.27}, "d_pC_per_N": {"d15": -5.7, "d24": -1.0, "d31": -5.1, "d32": 1.5, "d33": 0.5}, "elastic_constants_GPa": {"C11": 163, "C12": 69.0, "C13": 98.6, "C22": 223, "C23": 80.6, "C33": 259, "C44": 69.1, "C55": 99.4, "C66": 79.5}}, "structure": {"cell": {"a": 11.671, "b": 15.824, "c": 7.207}, "sites": [["Ca", "8a", 0, 0, 0], ["V", "16b", 0.1112, 0.1186, 0.6063], ["P", "16b", 0.0004, 0.2077, 0.9951], ["O", "16b", 0.0006, 0.0831, 0.493], ["O", "16b", 0.0116, 0.1481, 0.8286], ["O", "16b", 0.0137, 0.3493, 0.6661], ["O", "16b", 0.1049, 0.2338, 0.4774], ["O", "16b", 0.108, 0.264, 0.012]], "relaxed_in": "r²SCAN+U (U = 1 eV on V)", "starting_structure": "a measured one from the Crystallography Open Database"}, "ground_state": {"method": "r²SCAN+U", "program": "dft", "energy_above_hull_meV_per_atom": 0, "magnetic_order": "ferromagnetic", "kind_of_order_is_decided_in_this_method": false}, "notes_on_the_results": {"notes": ["The longitudinal e is largest in size along (x, y, z) = (0.78, 0.00, 0.63), at −0.75 C/m². Of that, +0.03 comes from the electrons with the atoms held, and −0.78 from the atoms' shifts, to which the vibration at 792 cm⁻¹ (81% O and 18% V, by kinetic energy) gives −0.42.", "A plate's most nearly longitudinal thickness vibration has a coupling k² of up to 2.2%, with the plate's normal along (x, y, z) = (0.85, 0.00, 0.52). Along it, the static permittivity with the cell held is 11.4, and the stiffness against stretching is 223 GPa. A shear thickness vibration's k² is up to 3.0%, with the normal along a. Its motion is along (x, y, z) = (0.00, 0.00, 1.00), with an e of 0.56 C/m² in size and a stiffness at zero field of 99.4 GPa. The static permittivity along that normal is 11.4.", "In a film that its substrate holds in the plane, the transverse coefficient e₃₁,f, which is the charge on its faces for a stretch in the plane, is up to 0.59 C/m² in size, with the film's normal along c. With that normal, e₃₁,f is −0.59 C/m² for a stretch along (x, y, z) = (1.00, 0.00, 0.00), against +0.11 for one across that. Of the −0.59, +0.06 comes from the electrons with the atoms held, and −0.65 from the atoms' shifts, to which the vibration at 803 cm⁻¹ (81% O and 18% V, by kinetic energy) gives −0.49. The harvesting figure e₃₁,f²/ε is up to 3.4 GPa, with the normal along c, where the film's relative permittivity is 11.5.", "In size, the largest longitudinal d is 4.1 pC/N, along (x, y, z) = (0.82, 0.00, 0.57). The largest voltage coefficient g of a plate with electrodes on its faces, which is d over the free crystal's permittivity, both along its normal, is 39.0 mV m/N, along (x, y, z) = (0.82, 0.00, 0.57). The largest shear coefficient of any cut is 6.7 pC/N in size, with the field along c, and the shear in the plane normal to the field. The hydrostatic coefficient, which is the polarisation that an equal pressure on all sides gives, is 3.2 pC/N in size. For a field along the polar axis, in whichever sense gives the larger result, the least of the three principal strain coefficients is −1.5 pC/N.", "For comparison, the crystal was relaxed again and calculated wholly in PBEsol, with a U of 2.4 eV on V. Its volume there is 0.4% smaller. That gives a largest longitudinal e of 0.85 C/m² and d of 4.9 pC/N. That relaxation, and any run in PBEsol with phonons or Berry phases, count in this record's times, but not in its values.", "The remaining notes are on the crystal's structure and ground state.", "The magnetic order is undecided, since the lowest states are too close to rank with confidence.", "The gap depends on the order: in r²SCAN+U and on the same k-points, another state, with opposed spins and no net moment, has a gap that is 0.09 eV wider."]}, "run_times": {"this_property": ["r²SCAN+U finite-difference Γ-point phonons with their ground state (30 atoms, 48 k-points, spin-polarised): 34 min on 16 vCPUs (AMD EPYC).", "r²SCAN+U single point with Berry-phase polarisation, 53 runs (30 atoms, 5×5×5 k-mesh, spin-polarised): 2.0 to 5.7 min each on 16 vCPUs, summing to 3.7 h.", "HSE06 single point (30 atoms, 16 k-points, spin-polarised): 4.2 min on 16 vCPUs (AMD EPYC).", "HSE06 DFPT permittivity and Born charges with their ground state (30 atoms, 16 k-points, spin-polarised): 20 min on 32 vCPUs (AMD EPYC).", "PBEsol+U single point, 2 runs (30 atoms, 32 k-points, spin-polarised): 29 to 41 s each on 4 vCPUs (AMD EPYC).", "PBEsol+U single point (30 atoms, 135 k-points, spin-polarised): 30 s on 16 vCPUs (AMD EPYC).", "PBEsol+U search for the lowest filling of the orbitals (30 atoms, 12 k-points, spin-polarised, light settings): 22 s on 4 vCPUs (AMD EPYC).", "PBEsol+U relaxation (30 atoms, 32 k-points, spin-polarised, 6 steps): 22 s on 16 vCPUs (AMD EPYC).", "PBEsol+U single point with band energies, 3 runs (30 atoms, 135 k-points, spin-polarised): from 32 s (bands at 6 k-points) to 72 s (bands at 64 k-points) on 16 vCPUs (AMD EPYC), summing to 2.4 min.", "PBEsol+U DFPT Γ-point phonons, permittivity and Born charges with their ground state (30 atoms, 48 k-points, 96-point k-mesh for the field's response in a reduced basis, spin-polarised): 44 min on 16 vCPUs (AMD EPYC).", "PBEsol+U single point with Berry-phase polarisation, 7 runs (30 atoms, 5×5×5 k-mesh, spin-polarised): 2.1 to 4.5 min each on 16 vCPUs, summing to 21 min.", "Together these used 98 vCPU-hours."]}}